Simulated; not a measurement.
{"formula": "Ta2Nb7", "space_group": "C2/m", "property": "relaxed structure and formation energy", "method": {"name": "r²SCAN", "program": "dft", "known_error": "On alloys and other crystals with few anions or none in our tests, it missed measured formation enthalpies by 0.05 eV per atom and volumes by 1.5% on average. Its competing phases and elements may have used any of our builds. Put on one zero, their energies agreed within 0.13 meV per atom in nine of ten, but about one magnetic run in fifty ended in another state."}, "notes": ["A learned potential took the relaxation's first steps, and DFT finished it. No distortion of lower symmetry was looked for, except any that an order of spins or orbitals brings, so the crystal may be unstable against one.", "The values with spin–orbit coupling rest on a further run, with no atom moved. All the others leave it out.", "The hull is built from a list of measured and predicted phases of these elements, in the same method. Most of those were relaxed by a learned potential and then loosely by DFT, which in a few left the potential's cell as it was.", "In our tests the cohesive energies of 22 transition metals missed by 0.4 eV per atom on average, and a compound carries its elements' errors in proportion.", "The states at the Fermi level are averaged over about 0.1 eV.", "A label such as Nb1 counts that element's sites, in the structure's order.", "The formation energy is relative to bcc Ta and bcc Nb.", "Our list of phases has no other structure of this formula, so none was compared."], "structure": {"cell": {"a": 13.627, "b": 4.683, "c": 5.469, "beta": 111.62}, "sites": [["Ta", "4i", 0.112, 0, 0.5596], ["Nb", "2a", 0, 0, 0], ["Nb", "4i", 0.2245, 0, 0.1191], ["Nb", "4i", 0.3342, 0, 0.6688], ["Nb", "4i", 0.4463, 0, 0.2241]], "relaxed_in": "r²SCAN", "before_relaxation": {"source": "a guess, made by putting other elements into another crystal's structure, and relaxing or resizing it with learned potentials", "space_group": "C2/m", "cell": {"a": 13.644, "b": 4.708, "c": 5.498, "beta": 111.5}, "sites": [["Ta", "4i", 0.1119, 0, 0.5585], ["Nb", "2a", 0, 0, 0], ["Nb", "4i", 0.2247, 0, 0.1189], ["Nb", "4i", 0.3343, 0, 0.6687], ["Nb", "4i", 0.4467, 0, 0.2263]]}}, "values": {"formation_energy_eV_per_atom": -0.001, "energy_above_hull_meV_per_atom": 3, "cohesive_energy_eV_per_atom": 6.77, "band_gap_eV": 0.0, "states_at_fermi_level_per_eV_per_atom": 1.34, "unenhanced_sommerfeld_coefficient_mJ_per_K2_per_mol_of_atoms": 3.15, "density_g_per_cm3": 10.36, "volume_Å3_per_atom": 18.03, "magnetic_order": "none", "formation_energy_with_spin_orbit_eV_per_atom": -0.002, "band_gap_with_spin_orbit_eV": 0.0, "states_at_fermi_level_with_spin_orbit_per_eV_per_atom": 1.35, "dimensions_of_bonding": 3, "is_polar": false, "nearest_neighbours_Å": {"Nb–Nb": 2.82, "Ta–Nb": 2.86}, "neighbours": {"Ta": "13 Nb (7 at 2.86 to 2.87 and 6 at 3.26 to 3.30 Å) and 1 Ta at 2.88 Å", "Nb1": "10 Nb (4 at 2.86, 2 at 2.88 and 4 at 3.29 Å) and 4 Ta (2 at 2.87 and 2 at 3.29 Å)", "Nb2": "10 Nb (7 at 2.82 to 2.89 and 3 at 3.32 to 3.35 Å) and 4 Ta (1 at 2.87, 2 at 3.26 and 1 at 3.30 Å)", "Nb3": "11 Nb (5 at 2.82 to 2.86 and 6 at 3.29 to 3.32 Å) and 3 Ta (1 at 2.86 and 2 at 2.87 Å)", "Nb4": "10 Nb (6 at 2.83 to 2.86 and 4 at 3.29 to 3.35 Å) and 4 Ta (2 at 2.86 and 2 at 3.30 Å)"}, "lowest_mixture_of_other_formulas": [{"formula": "Ta3Nb13", "space_group": "Amm2", "share_of_atoms": 0.837, "formation_energy_eV_per_atom": -0.003, "structure_is_from": "Alexandria"}, {"formula": "Ta2Nb3", "space_group": "C2/m", "share_of_atoms": 0.163, "formation_energy_eV_per_atom": -0.005, "structure_is_by_analogy": true}], "energy_above_that_mixture_meV_per_atom": 3}, "notes_on_the_results": {"notes": ["The relaxed crystal is itself among the listed phases, one built by analogy with a form of TiTa₂Nb₆.", "No lower state came from starting with parallel or opposed spins."]}, "run_times": {"relaxation_and_ground_state": ["The learned potential PET-MAD, first guess at the structure, which DFT may not use (9 atoms): 11 s on 4 vCPUs (AMD EPYC).", "r²SCAN single point, 20 runs (9 atoms): from 12 s (60 k-points, spin-polarised) to 36 s (200 k-points, spin-polarised, light settings) on 4 vCPUs (AMD EPYC), summing to 7.3 min.", "r²SCAN single point (9 atoms, 576 k-points): 10 s on 16 vCPUs (AMD EPYC).", "r²SCAN relaxation, 2 runs (9 atoms, 5 steps): 11 s (243 k-points) and 16 s (576 k-points) on 16 vCPUs (AMD EPYC).", "r²SCAN single point with band energies (9 atoms, 315 k-points, bands at 372 k-points): 16 s on 16 vCPUs (AMD EPYC).", "r²SCAN single point with density of states (9 atoms, 128 k-points, 1,024-point k-mesh for the density of states): 11 s on 16 vCPUs (AMD EPYC).", "r²SCAN+SOC single point with density of states (9 atoms, 128 k-points, 1,024-point k-mesh for the density of states): 38 s on 16 vCPUs (AMD EPYC).", "Together these used 57 vCPU-minutes."]}}